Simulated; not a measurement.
{"formula": "Ba5As3", "space_group": "P6_3/mcm", "property": "electronic permittivity and Born charges", "method": {"name": "HSE06 perturbation theory, with the ions held, on the structure from r²SCAN+rVV10, in its magnetic order", "program": "dft", "known_error": "In our tests of HSE06 on 15 magnetic insulators, beside four in which it gave no value or didn't finish, the electronic permittivity was typically 6% from the measured one, and no crystal's mean error was much over 10%, except in two compounds of Eu, whose values were 20 and 51% too high."}, "notes": ["The structure's stability wasn't tested in HSE06.", "The remaining notes are on the crystal's structure and ground state.", "r²SCAN+rVV10 can choose the wrong magnetic order, or give one to a crystal that really has none."], "caution": "Some of these results are doubtful; see the notes after them.", "values": {"electronic_permittivity": null, "refractive_index": null, "principal_refractive_indices": null, "birefringence": null, "reflectance_below_the_gap": null, "electronic_polarisability_Å3_per_formula_unit": null, "electronic_permittivity_tensor": null, "born_charges_e": null}, "structure": {"cell": {"a": 9.472, "c": 7.598}, "sites": [["Ba", "4d", "1/3", "2/3", 0], ["Ba", "6g", 0.2574, 0, 0.25], ["As", "6g", 0.6079, 0, 0.25]], "relaxed_in": "r²SCAN+rVV10", "starting_structure": "a calculated one from the Materials Project"}, "ground_state": {"method": "r²SCAN+rVV10", "program": "dft", "energy_above_hull_meV_per_atom": 0, "magnetic_order": "ferromagnetic", "kind_of_order_is_decided_in_this_method": false}, "notes_on_the_results": {"notes": ["The numbers that follow are only as calculated, and are too unsure to count as results. The response to a field didn't converge with the k-points of our usual mesh, and a run on a finer one gave no result.", "Electronic permittivity ε∞, with the ions held: 9.87 in the plane of a and b and 9.57 along c, with a mean of 9.77. Well below the gap and above the vibrations, the mean gives a refractive index of 3.126, and the birefringence is 0.049, with the lower index for a field along c.", "Born charges in e, as means over directions: Ba1 +2.56, Ba2 +2.09 (principal values +1.66, +2.04 and +2.58), As −3.79 (principal values −4.05, −4.01 and −3.32).", "Where the gap without exact exchange is narrow or closed, as it is here, HSE06's electronic permittivity can be far off.", "The remaining notes are on the crystal's structure and ground state.", "The magnetic order is undecided, since a rougher run with opposed spins, which are slight within the atomic spheres, ended near or below parallel spins and wasn't followed up.", "In r²SCAN+rVV10, a gap as narrow as this crystal's is often half the real one, or less."]}, "run_times": {"this_property": ["HSE06 single point (16 atoms, 3×3×3 k-mesh, spin-polarised): 77 s on 16 vCPUs (Intel Xeon).", "HSE06 DFPT permittivity and Born charges with their ground state (16 atoms, 3×3×3 k-mesh, spin-polarised): 38 min on 32 vCPUs (AMD EPYC).", "PBEsol single point (16 atoms, 3×3×3 k-mesh, spin-polarised): 16 s on 4 vCPUs (AMD EPYC).", "PBEsol single point (16 atoms, 189 k-points, spin-polarised): 10 s on 16 vCPUs (AMD EPYC).", "PBEsol single point with band energies, 4 runs (16 atoms, 189 k-points, spin-polarised): from 13 s (bands at 8 k-points) to 35 s (bands at 64 k-points) on 16 vCPUs (AMD EPYC), summing to 83 s.", "HSE06 DFPT permittivity and Born charges with their ground state, unfinished (16 atoms, 80 k-points, spin-polarised): 10 h on 32 vCPUs (AMD EPYC).", "Together these used 341 vCPU-hours."]}}